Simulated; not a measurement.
{"formula": "Rh2ZnSn", "space_group": "P4/mmm", "property": "relaxed structure and formation energy", "method": {"name": "r²SCAN", "program": "dft", "known_error": "On alloys and other crystals with few anions or none in our tests, it missed measured formation enthalpies by 0.05 eV per atom and volumes by 1.5% on average. Its competing phases and elements may have used any of our builds. Put on one zero, their energies agreed within 0.13 meV per atom in nine of ten, but about one magnetic run in fifty ended in another state."}, "notes": ["A learned potential took the relaxation's first steps, and DFT finished it. No distortion of lower symmetry was looked for, except any that an order of spins or orbitals brings, so the crystal may be unstable against one.", "The values with spin–orbit coupling rest on a further run, with no atom moved. All the others leave it out.", "The hull is built from a list of measured and predicted phases of these elements, in the same method. Most of those were relaxed by a learned potential and then loosely by DFT, which in a few left the potential's cell as it was.", "In our tests the cohesive energies of 22 transition metals missed by 0.4 eV per atom on average, and a compound carries its elements' errors in proportion.", "The states at the Fermi level are averaged over about 0.1 eV.", "The formation energy is relative to fcc Rh, hcp Zn and grey Sn.", "r²SCAN puts grey tin, the reference for Sn, about 0.1 eV per atom too far below white tin, the metal (against the real difference in Mehl et al., arXiv:2010.07168). So a metal's formation energy can be about 0.1 eV too high for each Sn atom, as our fit to measured intermetallics also finds, with a wide scatter. That changes its energy above the hull only where elemental Sn is a competing phase."], "structure": {"cell": {"a": 4.268, "c": 3.294}, "sites": [["Rh", "2e", 0, 0.5, 0.5], ["Zn", "1a", 0, 0, 0], ["Sn", "1c", 0.5, 0.5, 0]], "relaxed_in": "r²SCAN", "before_relaxation": {"source": "a calculated one from the Open Quantum Materials Database", "space_group": "P4/mmm", "cell": {"a": 4.303, "c": 3.346}, "sites": [["Rh", "2e", 0, 0.5, 0.5], ["Zn", "1a", 0, 0, 0], ["Sn", "1c", 0.5, 0.5, 0]]}}, "values": {"formation_energy_eV_per_atom": -0.484, "energy_above_hull_meV_per_atom": 45, "cohesive_energy_eV_per_atom": 4.39, "band_gap_eV": 0.0, "states_at_fermi_level_per_eV_per_atom": 0.3, "unenhanced_sommerfeld_coefficient_mJ_per_K2_per_mol_of_atoms": 0.7, "density_g_per_cm3": 10.79, "volume_Å3_per_atom": 15.0, "magnetic_order": "none", "formation_energy_with_spin_orbit_eV_per_atom": -0.481, "band_gap_with_spin_orbit_eV": 0.0, "states_at_fermi_level_with_spin_orbit_per_eV_per_atom": 0.3, "dimensions_of_bonding": 3, "is_polar": false, "nearest_neighbours_Å": {"Rh–Sn": 2.7, "Rh–Zn": 2.7}, "neighbours": {"Rh": "4 Zn at 2.70 Å, 4 Sn at 2.70 Å and 4 Rh at 3.02 Å", "Zn": "8 Rh at 2.70 Å and 4 Sn at 3.02 Å", "Sn": "8 Rh at 2.70 Å and 4 Zn at 3.02 Å"}, "shortest_distances_of_other_pairs_Å": {"Zn–Zn": 3.29, "Sn–Sn": 3.29}, "lowest_mixture_of_other_formulas": [{"formula": "Rh3Zn2Sn", "space_group": "P-3m1", "share_of_atoms": 0.75, "formation_energy_eV_per_atom": -0.543, "structure_is_by_analogy": true}, {"formula": "RhSn", "space_group": "Pnma", "share_of_atoms": 0.25, "formation_energy_eV_per_atom": -0.488, "structure_is_by_analogy": true}], "energy_above_that_mixture_meV_per_atom": 45}, "notes_on_the_results": {"notes": ["Another structure of this formula, one from the Materials Project in space group Fm-3m, lies 35 meV per atom below the crystal. That structure has a formation energy of −0.520 eV per atom and 14.9 Å³ per atom, and is listed with 4 atoms in its primitive cell. On its own mesh of k-points, that structure's gap is zero in r²SCAN.", "The RhSn in the mixture lies 27 meV per atom below a measured form, which is in space group P2_13 (COD 1538742).", "No lower state came from starting with parallel spins.", "Its electrons could fill whole bands, but these overlap the next by at least 0.99 eV."]}, "run_times": {"relaxation_and_ground_state": ["The learned potential PET-MAD, first guess at the structure, which DFT may not use (4 atoms): 10 s on 4 vCPUs (AMD EPYC).", "r²SCAN single point, 4 runs (4 atoms): from 5 s (144 k-points, spin-polarised) to 11 s (504 k-points, light settings) on 4 vCPUs, summing to 34 s.", "r²SCAN relaxation (4 atoms, 576 k-points, 5 steps): 22 s on 4 vCPUs (Intel Xeon).", "r²SCAN relaxation (4 atoms, 3,388 k-points, 5 steps): 5 s on 16 vCPUs (AMD EPYC).", "r²SCAN single point with band energies (4 atoms, 768 k-points, bands at 326 k-points): 9 s on 4 vCPUs (AMD EPYC).", "r²SCAN single point with density of states (4 atoms, 2,662 k-points): 13 s on 4 vCPUs (AMD EPYC).", "r²SCAN+SOC single point with density of states (4 atoms, 2,662 k-points): 9 s on 16 vCPUs (AMD EPYC).", "Together these used 9.6 vCPU-minutes."]}}